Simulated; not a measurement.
{"formula": "LaAgZn3", "space_group": "Cmcm", "property": "orbital make-up of the electronic states", "method": {"name": "r²SCAN, with Löwdin's projections of the states", "program": "our DFT code", "known_error": "In our tests on 61 crystals, our DFT code and VASP agreed within 0.05 eV on a centre and 1 point on a share nine times in ten, but another choice of orbitals often changes a share by 10 to 60% of itself, and typically moves a centre by 0.1 eV, or by 0.3 for an early metal's d and 0.7 for a metal's p."}, "notes": ["Our DFT code projects the states on free atoms' orbitals, made orthogonal by Löwdin's method, and our own script averages over energy, so counts and shares are approximate.", "A shell's centre is the mean energy of the middle 80% of its filled states, over all its element's atoms, and its marks are the means around their 10% and 90% points. Its count includes its share of the bonds, so a formally empty shell has one too.", "In our tests against measurement (in arXiv:1505.05245 and arXiv:2007.11150), r²SCAN put the d states of Zn and Cd 1.6 to 3.2 eV too high.", "Energies are from the Fermi level, and states are counted down to −12 eV, or −17 for La 5d and Zn 3d. A shell may have gaps between its marks, so its centre is a mean and needn't be a level. Weight in a distant band can pull a mark far out, and the centre too.", "Densities of states are of both spins, and are converged to about 5%, except beside narrow peaks and in dips. Those at the Fermi level are averaged over about 0.1 eV, so beside a steep edge they take in its tail.", "The d shell of La is wide enough to take in part of the neighbours' states, so its weight in the filled states and at the Fermi level can be too high.", "The f shell of La is empty in the free atom, so its count is mixed in from other states, and its weight in the filled states and at the Fermi level depends much on the projection."], "caution": "Some of these results are doubtful; see the notes after them.", "values": {"filled_shells": {"La 5d": {"electrons_per_atom": 2.7, "centre_eV": -1.82, "lower_mark_eV": -5.9, "upper_mark_eV": -0.1}, "La 4f": {"electrons_per_atom": 0.2, "centre_eV": -1.39, "lower_mark_eV": -5.5, "upper_mark_eV": -0.1}, "Ag 4d": {"electrons_per_atom": 9.8, "centre_eV": -5.1, "lower_mark_eV": -6.1, "upper_mark_eV": -4.4}, "Zn 3d": {"electrons_per_atom": 10.0, "centre_eV": -7.29, "lower_mark_eV": -7.8, "upper_mark_eV": -6.8}}, "states_at_the_fermi_level_per_eV_per_atom": 0.76, "mean_states_per_eV_per_atom_in_ranges_from_the_fermi_level": {"−1.5 to 0 eV": 0.51, "−0.3 to 0 eV": 0.8, "0 to 0.3 eV": 0.62, "0 to 1.5 eV": 0.44}, "shares_at_the_fermi_level_percent": {"La 5d": 45, "La 4f": 4, "Ag 4d": 1, "Zn 3d": 1, "the rest": 49}, "states_at_the_fermi_level_per_eV_per_atom_of_its_element": {"La 5d": 1.69, "La 4f": 0.16, "Ag 4d": 0.052, "Zn 3d": 0.01}}, "structure": {"cell": {"a": 6.491, "b": 10.483, "c": 5.925}, "sites": [["La", "4c", 0, 0.229, 0.25], ["Ag", "4c", 0, 0.8998, 0.25], ["Zn", "4c", 0, 0.6516, 0.25], ["Zn", "8e", 0.2972, 0, 0]], "relaxed_in": "r²SCAN", "starting_structure": "a calculated one from the Alexandria database"}, "ground_state": {"method": "r²SCAN", "program": "our DFT code", "energy_above_hull_meV_per_atom": 24, "magnetic_order": "none"}, "notes_on_the_results": {"notes": ["Within 1.5 eV of the Fermi level the density of states, per eV and atom and averaged over about 0.1 eV, is highest (0.87) at −0.10 eV. It stays above half of that from −0.88 to +0.33 eV. Within 1.5 eV of the Fermi level it is lowest (0.29) at the lower end of that range.", "The rest of the states lies in shells that aren't named, such as most elements' outer s, or in no orbital, as between the atoms. At the Fermi level it is so large that the named shells are a poor description. Most metals' empty p shells aren't projected on, so their neighbours' counts and shares take in part of that weight."]}, "run_times": {"this_property": ["Our DFT code, r²SCAN single point with density of states (10 atoms, 294 k-points, 1,584-point k-mesh for the density of states): 38 s on 16 vCPUs (AMD EPYC)."]}}